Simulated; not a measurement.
{"formula": "Zn2Sn2AsP3", "space_group": "C2", "property": "point defect", "of": {"defect": "Zn vacancy"}, "method": {"name": "r²SCAN supercell at one k-point, searched from several starting structures in PBEsol, corrected for its size, and set against HSE06's band edges", "program": "VASP 6.6.1, with our DFT code for the band edges and the permittivity, and pydefect 0.10.1 for the correction"}, "notes": ["Charges from +2 to −2 were calculated, in a supercell of 48 atoms whose images lie 10.7 Å apart. There, at one mean-value k-point, away from Γ, VASP relaxed 29 defect structures with PBEsol, and then, with r²SCAN, the best at each charge that the defect held. A relaxation stops, often at its first step in the second functional, once it is predicted to gain under 4 meV more in the first or 8 meV in the second, and that gain is counted. One that runs out of steps may have up to 50 meV left. The size correction (after Kumagai and Oba) uses a static permittivity of 13.2 to 13.7 by axis.", "At a charge of 0 or above, the vacancy's holes can bond the anions around it in many ways. So further starting structures brought those anions together, or moved one towards the empty site. The most promising new structures, if any, were also relaxed in r²SCAN, and count where it finds them clearly lower. A still lower one isn't ruled out."], "caution": "Some of these results are doubtful; see the notes after them.", "values": {"host_band_gap_eV": 1.39, "stable_charges": null, "transition_levels": [{"charges": "+2/+1", "above_valence_band_eV": 0.39, "below_conduction_band_eV": 1.01}, {"charges": "+1/0", "above_valence_band_eV": null, "below_conduction_band_eV": null}, {"charges": "0/-2", "above_valence_band_eV": null, "below_conduction_band_eV": null}], "formation_energy_with_fermi_level_at_valence_band_top_eV": {"+2": 1.2, "+1": 1.59, "0": null, "-2": 3.16}, "formation_energy_with_fermi_level_in_mid_gap_eV": null, "growth_for_these_energies": {"favours_the_defect": "most", "chemical_potentials_from_elements_at_0_K_eV": {"Zn": -0.84}, "in_equilibrium_with": ["solid ZnSnAs₂ from the Materials Project", "solid ZnSnP₂ from the Materials Project", "solid SnAs (structure by analogy)", "solid ZnP₂ from the Materials Project"]}, "opposite_growth": {"chemical_potentials_from_elements_at_0_K_eV": {"Zn": -0.14}, "in_equilibrium_with": ["elemental Sn", "solid ZnSnP₂ from the Materials Project", "solid Zn₃P₂ from the Materials Project"], "adds_to_formation_energy_eV": 0.7}, "unpaired_electrons": {"+2": 0, "+1": 1, "0": 0, "-2": 0}}, "structure": {"cell": {"a": 12.781, "b": 5.695, "c": 5.71, "beta": 116.55}, "sites": [["Zn", "4c", 0.1293, 0, 0.8695], ["Sn", "4c", 0.1256, 0.512, 0.379], ["As", "2a", 0, 0.229, 0], ["P", "2b", 0, 0.7797, 0.5], ["P", "4c", 0.2501, 0.2582, 0.7693]], "relaxed_in": "r²SCAN", "starting_structure": "a calculated one from the Open Quantum Materials Database"}, "ground_state": {"method": "r²SCAN", "program": "our DFT code", "energy_above_hull_meV_per_atom": 3, "magnetic_order": "none"}, "notes_on_the_results": {"notes": ["Aligned by the mean electrostatic potential, HSE06's valence-band top lies 0.24 eV below r²SCAN's, and its conduction-band bottom 0.16 eV above r²SCAN's, whose gap is 0.99 eV with the supercell's settings. These values leave out spin–orbit coupling, which narrows the ground state's gap by 0.04 eV. Unless it is said below, a deep level stays put while those edges move, so its depth changes by that edge's shift.", "At a charge of −2, its 3 nearest P (at first 2.38 Å away) move about 0.15 Å inwards, and its nearest As (at first 2.47 Å away) moves about 0.25 Å inwards. At a charge of +1, with one unpaired electron and 59% of the atoms' spin on two Sn and two P, one As atom nearby moves 2.3 Å, into the empty site, and then has 3 P at 2.42 to 2.44 Å. At a charge of +2, one As atom nearby moves 2.2 Å, into the empty site, and then has 3 P at 2.40 Å.", "At a charge of 0 it or the atoms near it can rearrange, but the best such structure that was found misses being stable by 0.11 eV where it comes nearest: one P atom nearby moves 2.3 Å, into the empty site, and then has 2 P at 2.29 Å and 1 As at 2.46 Å.", "These energies put the crystal 3 meV per atom above its competing phases of other formulas, which is within the functional's error, so it is taken as level with them, which narrows the chemical potentials' range or fixes them.", "The following capture's numbers are only for information, and aren't settled, since the energy of one of its two charges isn't. At a charge of +1 the defect can capture an electron from the conduction-band bottom, which frees 0.76 eV. The atoms then rearrange, by 24.6 amu^½ Å in mass-weighted distance, and give 0.21 eV to phonons, so the emission peaks at 0.55 eV. Of that relaxation, 0.02 eV is the correction for the cell's size, mostly for the ions' polarisation beyond it. The motion and its forces are only those within the cell. An atom moves by 1.5 Å or more, so that distance is too long if a like site lies nearer. By the forces that set off that motion, the phonons' mean energy is 24 meV, and so the Huang–Rhys factor is 8.7. That makes the band 0.17 eV wide at half its height in the cold, and 0.25 eV at 300 K. The two states' parabolas cross 0.37 eV up, which is the classical barrier to capture without light. Any error in HSE06's gap passes into these energies. This capture is at the level (+1/0), 0.63 eV above the valence-band top and 0.76 eV below the conduction-band bottom. That isn't among the levels above, since the state at a charge of 0 misses being stable by 0.11 eV where it comes nearest. In that state, one P atom nearby moves 2.3 Å, into the empty site, and then has 2 P at 2.29 Å and 1 As at 2.46 Å.", "The closed shell at a charge of 0 came out unstable beside a stable open one, from whose structure it wasn't started. So a lower form or spin of it may have been missed, and its energy and levels aren't settled. That charge may be the lowest in mid-gap, so the energy there isn't settled.", "These numbers aren't settled, and are only for information. The charges that came out stable are +2, +1 and −2. With the Fermi level at the valence-band top, the formation energy came out at 2.22 eV at a charge of 0. Counted from the valence-band top, the runs put the level (+1/−2) at 0.52 eV. In mid-gap the formation energy came out at 1.77 eV.", "At a charge of +1 and +2 it has in effect become As on Zn's site beside a vacancy of As. No barrier to that change was calculated, so a plain vacancy may persist, with other levels. Only the nearest neighbours are listed, so longer bonds may be left out.", "The remaining notes are on the crystal's structure and ground state.", "At its size, the gap in r²SCAN is typically 20 to 40% too narrow, by our tests, and can be under half the real one."], "on_the_method": {"known_error": "This sort of defect wasn't checked systematically, but donors' levels deeper than 0.1 eV were 0.4 eV from measured ones on average, and anion vacancies' 0.6 eV; formation energies were 0.5 eV off for Schottky and Frenkel pairs, nearly all in halides, and a like calculation of neutral oxygen vacancies was 0.8 eV off."}}, "run_times": {"this_property": ["Our DFT code, r²SCAN single point (8 atoms, 48 k-points): 13 s on 4 vCPUs (Intel Xeon Platinum 8488C).", "Our DFT code, HSE06 single point with band energies (8 atoms, 75 k-points, bands at 3 k-points): 86 s on 16 vCPUs (Intel Xeon).", "Our DFT code, r²SCAN single point with band energies (8 atoms, 5×5×5 k-mesh, bands at 4 k-points): 14 s on 4 vCPUs (Intel Xeon).", "Our DFT code, r²SCAN DFPT Γ-point phonons, permittivity and Born charges with their ground state (8 atoms, 128 k-points, 9×9×9 k-mesh for the density and further k-points of its own for the field's response): 2.2 min on 16 vCPUs (AMD EPYC).", "pydefect, finite-size charge corrections, 20 runs: 2 s each on 4 vCPUs, summing to 40 s.", "Its runs, timed or not, include those on the perfect crystal, and any on an element, but not those behind its hull of competing phases."]}}